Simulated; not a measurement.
{"formula": "KMnBr3", "space_group": "Pnma", "property": "refractive index and optical absorption", "method": {"name": "r²SCAN+U+rVV10 by independent particles, moved to HSE06's gap, without excitons, local fields, phonons or spin–orbit coupling", "program": "dft", "known_error": "We have no test on magnets, and in our tests on 54 other crystals with direct gaps over 1.2 eV, it missed the refractive index measured below the gap by 3% on average."}, "notes": ["In a magnet one shift for all transitions is crude, and those within an ion's own shell, which colour many such crystals, are missing.", "The onsets share the error of HSE06's gap. We have no test on such salts of divalent manganese, and in our tests on ten ionic halides without moments, to which it gave 4 to 6 eV, HSE06 was 1.1 to 2.6 eV narrower than the measured band gap.", "Coordinates of k are in the reciprocal axes of the conventional cell.", "The remaining notes are on the crystal's structure and ground state.", "In our tests on five chlorides and bromides, the gap in r²SCAN with a U was up to 1.5 eV too narrow.", "r²SCAN+U+rVV10 can choose the wrong magnetic order, or give one to a crystal that really has none."], "caution": "The crystal's structure or ground state is in some doubt; see the notes after the results.", "structure": {"cell": {"a": 9.228, "b": 4.044, "c": 15.025}, "sites": [["K", "4c", 0.0662, 0.25, 0.1754], ["Mn", "4c", 0.3347, 0.25, 0.9445], ["Br", "4c", 0.2145, 0.25, 0.7892], ["Br", "4c", 0.3315, 0.25, 0.5078], ["Br", "4c", 0.4774, 0.25, 0.1033]], "relaxed_in": "r²SCAN+U+rVV10 (U = 1.7 eV on Mn)", "starting_structure": "a calculated one from the Materials Project"}, "values": {"refractive_index_at_long_wavelengths": 1.85, "electronic_permittivity": 3.43, "refractive_index_at_589_nm": 1.89, "refractive_index_at_589_nm_by_polarisation": {"along a": 1.88, "along b": 1.9, "along c": 1.89}, "birefringence_at_long_wavelengths": 0.014, "birefringence_at_589_nm": 0.016, "abbe_number": 32, "onset_of_direct_absorption_at_1_per_μm_eV": 4.93, "onset_above_band_gap_eV": 0.64, "onset_of_direct_absorption_at_10_per_μm_eV": 5.5, "direct_absorption_at_589_nm_per_μm": 0, "efficiency_of_an_ideal_solar_cell_0.5_μm_thick_by_direct_absorption_percent": 0.0}, "ground_state": {"method": "r²SCAN+U+rVV10", "program": "dft", "energy_above_hull_meV_per_atom": 0, "magnetic_order": "antiferromagnetic"}, "notes_on_the_results": {"notes": ["Every transition is moved up by 0.65 eV, which makes the least direct gap 4.42 eV, as in HSE06. The band gap in HSE06 is 4.30 eV, and without phonons nothing is absorbed between the two.", "The transition across r²SCAN+U+rVV10's least direct gap, at a point near k = (0.33, 0, 0.17), is forbidden or nearly so: its Kane energy 2|p|²/m is under 0.01 eV. The first transition at that point whose mean Kane energy is 1 eV or more lies 1.58 eV higher.", "Direct absorption that is under 1 per μm, but can still matter in a thick piece, begins at the least direct gap of 4.42 eV.", "Some polarisation reaches 1 per μm at 4.79 eV, and at 5.06 eV all of them do, a spread of 0.27 eV. By axis, it is first reached at 5.06 eV along a, 5.04 eV along b and 4.79 eV along c. In between, the strongest absorption falls back to 1.4 per μm, at 4.90 eV.", "Up to 11 eV, the mean ε₂, smoothed, has a peak of 5.3 at 8.7 eV.", "The remaining notes are on the crystal's structure and ground state.", "Learned potentials relaxed some other structures of this formula and put them higher, and DFT didn't calculate them, so one may still be lower."]}, "run_times": {"this_property": ["HSE06 single point with band energies (20 atoms, 12 k-points, bands at 7 k-points, spin-polarised): 39 s on 32 vCPUs (AMD EPYC).", "r²SCAN+U+rVV10 single point with independent-particle optics, 2 runs (20 atoms, 72 k-points, spin-polarised): 62 s (1 k-point for the optics, 69 empty bands) and 21 min (120 empty bands) on 16 vCPUs (AMD EPYC).", "Together these used 6.3 vCPU-hours."]}}